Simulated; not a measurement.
{"formula": "Fe3Al", "space_group": "Fm-3m", "property": "relaxed structure and ground state", "method": {"name": "vdW-DF3-opt2", "program": "VASP 6.6.1", "in_general": "The crystal is relaxed with density functional theory in VASP, a plane-wave PAW code, using vdW-DF3-opt2, a nonlocal van der Waals functional, with spin. DFT starts from a learned potential's guess (PET-MAD or PET-OMat) where that lies near the starting structure, and from the starting structure too where the guess goes far. A few collinear magnetic orders are tried wherever a moment survives, and the relaxation keeps the starting symmetry unless such an order lowers it. All this is at 0 K, for perfectly ordered crystals, without zero-point energy, spin–orbit coupling or a Hubbard U. VASP gives the energies, forces and stresses, and our own optimiser moves the atoms and the cell, with the stress corrected for the finite cutoff.", "caveats": ["This functional's exchange is a GGA's, which makes a magnetic insulator's gap far too narrow, or closes it. In our test rev-vdW-DF2 gave NiCl₂ 1.0 eV, where HSE06 gave 4.2."]}, "notes": ["This functional's exchange is a GGA's, which makes a magnetic insulator's gap far too narrow, or closes it. In our test rev-vdW-DF2 gave NiCl₂ 1.0 eV, where HSE06 gave 4.2."], "values": {"volume_Å3_per_atom": 11.53, "density_g_per_cm3": 7.0, "formation_energy_eV_per_atom": -0.19, "band_gap_eV": 0.0, "magnetic_order": "ferromagnetic", "net_spin_moment_μB_per_formula_unit": 5.84, "largest_atomic_spin_moment_μB": 2.37}, "structure": {"cell": {"a": 5.693}, "sites": [["Fe", "4a", 0, 0, 0], ["Fe", "8c", 0.25, 0.25, 0.25], ["Al", "4b", 0.5, 0.5, 0.5]], "relaxed_in": "vdW-DF3-opt2", "starting_structure": "a calculated one from the Materials Project", "before_relaxation": {"space_group": "Fm-3m", "cell": {"a": 5.774}, "sites": [["Fe", "4a", 0, 0, 0], ["Fe", "8c", 0.25, 0.25, 0.25], ["Al", "4b", 0.5, 0.5, 0.5]]}}, "notes_on_the_results": {"notes": ["Relaxed Fe₃Al: space group Fm-3m, 4 atoms in the primitive cell, 11.53 Å³ per atom, 7.00 g/cm³", "Neighbours: Fe1 has 8 Fe at 2.47 Å and 6 Al at 2.85 Å. Fe2 has 4 Al at 2.47 Å and 10 Fe (4 at 2.47 and 6 at 2.85 Å). Al has 14 Fe (8 at 2.47 and 6 at 2.85 Å).", "Formation energy: −0.190 eV per atom, from ferromagnetic bcc Fe (space group Im-3m) and fcc Al (space group Fm-3m).", "Magnetism: ferromagnetic, with a net moment of 5.84 μB per formula unit (μ₀M = 1.476 T). The moments within atomic spheres, whose radii are about 0.4 of each atom's shortest bond and so grow with it, are Fe1 2.37, Fe2 1.85, Al −0.07 μB.", "This is the lowest state found from 14 collinear starts. On the structure relaxed from parallel spins, rougher runs with fewer k-points give the states these energies in meV per Fe, by the share of pairs that are opposed: parallel, 0; 1/4 of Fe1–Fe2 at 2.47 Å, half of Fe2–Fe2 at 2.85 Å and half of Fe1–Fe1 at 4.03 Å, +44; 1/4 of Fe1–Fe2 at 2.47 Å, half of Fe2–Fe2 at 2.85 Å and half of Fe1–Fe1 at 4.03 Å (1.3 to 2.3 μB on Fe), +44. With each relaxed and with the full k-points, the best other state lies 36 meV per Fe higher. The list leaves out further states, from +62 up.", "Band gap (vdW-DF3-opt2): none, so it is a metal. The density of states at the Fermi level, averaged over about 0.1 eV, is 0.74 per eV per atom. Its spin polarisation is 47%, in favour of the minority spin."]}, "run_times": {"this_calculation": ["VASP, vdW-DF3-opt2 single point, 16 runs: from 20 s (4 atoms, 8×8×8 k-mesh, light settings) to 12 min (4 atoms, 432 k-points, spin-polarised, light settings) on 16 vCPUs, summing to 44 min.", "VASP, vdW-DF3-opt2 single point, 2 runs (16 atoms, spin-polarised): 4.0 min (128 k-points, light settings) and 9.9 min (240 k-points) on 32 vCPUs (AMD EPYC).", "The learned potential PET-OMat, finite-difference Hessian to precondition DFT's relaxation, 4 runs: from 7 s (4 atoms) to 10 s (16 atoms) on 4 vCPUs (Intel Xeon), summing to 33 s.", "VASP, vdW-DF3-opt2 relaxation, 3 runs (spin-polarised): from 64 s (4 atoms, 432 k-points, 3 steps) to 6.8 min (8 atoms, 256 k-points, 4 steps) on 16 vCPUs, summing to 11 min.", "VASP, vdW-DF3-opt2 relaxation (16 atoms, 108 k-points, spin-polarised, 5 steps): 15 min on 32 vCPUs (AMD EPYC).", "VASP, vdW-DF3-opt2 single point with band energies (4 atoms, 13×13×13 k-mesh, bands at 96 k-points, spin-polarised): 95 s on 16 vCPUs (Intel Xeon).", "Together these used 31 vCPU-hours."]}}